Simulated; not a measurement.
{"formula": "CsLi3Cl4", "space_group": "Cmcm", "property": "electric field gradients and quadrupole couplings", "method": {"name": "r²SCAN", "program": "dft", "known_error": "In our tests on 74 crystals, 83 quadrupole couplings of various elements lay typically 10% from the measured ones, and within 25% four times in five, though small ones can be far off."}, "notes": ["The gradients are for atoms at rest. Vzz is the tensor's principal value of largest size. A coupling is the size of eQVzz/h, for the isotope's tabulated quadrupole moment Q (Stone, IAEA, INDC(NDS)-0833, 2021). A site's number counts its element's sites in the structure's order.", "The remaining notes are on the crystal's structure and ground state.", "The gap of a halide in r²SCAN is typically 25 to 35% too narrow, by our tests."], "caution": "Some of these results are doubtful; see the notes after them.", "values": {"sites": {"Cs": {"Vzz_1e21_V_per_m2": 5.91, "asymmetry": 0.04, "isotope": "133Cs", "quadrupole_coupling_size_MHz": 0.49, "highest_NQR_line_MHz": 0.105}, "Li1": {"Vzz_1e21_V_per_m2": -0.063, "asymmetry": 0.23, "isotope": "7Li", "quadrupole_coupling_size_MHz": 0.061, "highest_NQR_line_MHz": 0.031}, "Li2": {"Vzz_1e21_V_per_m2": -0.048, "asymmetry": 0.58, "isotope": "7Li", "quadrupole_coupling_size_MHz": 0.046, "highest_NQR_line_MHz": 0.024}, "Li3": {"Vzz_1e21_V_per_m2": -0.023, "asymmetry": 0.27, "isotope": "7Li", "quadrupole_coupling_size_MHz": 0.022, "highest_NQR_line_MHz": 0.011}, "Cl1": {"Vzz_1e21_V_per_m2": 3.92, "asymmetry": 0.14, "Vzz_axis": "along b (towards a neighbouring Li)", "isotope": "35Cl", "quadrupole_coupling_size_MHz": 7.75, "highest_NQR_line_MHz": 3.89}, "Cl2": {"Vzz_1e21_V_per_m2": 2.27, "asymmetry": 0.84, "Vzz_axis": "along a", "isotope": "35Cl", "quadrupole_coupling_size_MHz": 4.49, "highest_NQR_line_MHz": 2.5}, "Cl3": {"Vzz_1e21_V_per_m2": 1.29, "asymmetry": 0.3, "Vzz_axis": "along a", "isotope": "35Cl", "quadrupole_coupling_size_MHz": 2.56, "highest_NQR_line_MHz": 1.3}, "Cl4": {"Vzz_1e21_V_per_m2": 0.67, "asymmetry": 0.59, "Vzz_axis": "along b (towards a neighbouring Li)", "isotope": "35Cl", "quadrupole_coupling_size_MHz": 1.32, "highest_NQR_line_MHz": 0.698}}}, "structure": {"cell": {"a": 4.514, "b": 31.326, "c": 5.226}, "sites": [["Cs", "4c", 0, 0.1535, 0.25], ["Li", "4c", 0, 0.033, 0.25], ["Li", "4c", 0, 0.2738, 0.25], ["Li", "4c", 0, 0.4269, 0.25], ["Cl", "4c", 0, 0.3494, 0.25], ["Cl", "4c", 0, 0.5641, 0.25], ["Cl", "4c", 0, 0.7432, 0.25], ["Cl", "4c", 0, 0.9572, 0.25]], "relaxed_in": "r²SCAN", "starting_structure": "a calculated one from the Materials Project"}, "ground_state": {"method": "r²SCAN", "program": "dft", "energy_above_hull_meV_per_atom": 18, "magnetic_order": "none"}, "notes_on_the_results": {"notes": ["By Löwdin's projections, Cl1's p orbital along the axis of Vzz holds 1.88 electrons, and the two across it 1.86 each on average; Cl2's p orbital along the axis of Vzz holds 1.88 electrons, and the two across it 1.91 each on average; Cl3's p orbital along the axis of Vzz holds 1.89 electrons, and the two across it 1.90 each on average. These counts move charge from anions to cations, so they compare only between sites with like neighbours, and to about 0.03 electron. In our tests an imbalance of under 0.2 electron followed the gradient poorly.", "Where the asymmetry is near 1, Vzz's sign and axis say little."]}, "run_times": {"this_property": ["r²SCAN single point with electric field gradients (16 atoms, 120 k-points): 20 s on 4 vCPUs (Intel Xeon).", "r²SCAN single point (16 atoms, 120 k-points): 32 s on 4 vCPUs (Intel Xeon).", "Together these used 3.5 vCPU-minutes."]}}